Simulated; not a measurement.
{"formula": "BaCaZnSb2", "space_group": "Cmc2_1", "property": "piezoelectric response", "method": {"name": "r²SCAN+rVV10, from the Berry phases and stresses of strained cells, the Born charges and the vibrations at Γ, at 0 K, with the response to a field in r²SCAN", "program": "dft", "known_error": "In our tests of r²SCAN on three crystals like wurtzite, d₃₃ was 2 to 20% from the measured one, and a soft crystal's coefficients, or those whose electrons' and atoms' parts largely cancel, can be much further off."}, "notes": ["The coefficients are the independent ones of one domain, in Voigt's notation, with x along a and y in the plane of a and b. e is for a held strain, and d for a free crystal. Both change sign in the inverted crystal.", "The values leave out spin–orbit coupling.", "The remaining notes are on the crystal's structure and ground state.", "With spin–orbit coupling a gap in r²SCAN+rVV10 is usually too narrow, so it needn't be nearer the real one than the gap without."], "caution": "The crystal's structure or ground state is in some doubt; see the notes after the results.", "values": {"largest_longitudinal_e_C_per_m2": 0.77, "largest_longitudinal_d_pC_per_N": 16.5, "largest_shear_d_pC_per_N": 23.1, "size_of_hydrostatic_d_pC_per_N": 3.7, "largest_longitudinal_g_mV_m_per_N": 87.9, "largest_thickness_coupling_k2_percent": 5.4, "largest_shear_thickness_coupling_k2_percent": 7.0, "largest_clamped_film_e31f_C_per_m2": 0.75, "largest_harvesting_figure_GPa": 3.2, "e_C_per_m2": {"e15": 0.12, "e24": 0.25, "e31": 0.29, "e32": 0.52, "e33": -0.77}, "d_pC_per_N": {"d15": 4.3, "d24": 15.3, "d31": 3.7, "d32": 9.1, "d33": -16.5}, "elastic_constants_GPa": {"C11": 90.5, "C12": 35.3, "C13": 22.0, "C22": 76.6, "C23": 18.5, "C33": 62.0, "C44": 16.7, "C55": 27.9, "C66": 41.9}}, "structure": {"cell": {"a": 4.639, "b": 18.239, "c": 7.35}, "sites": [["Ba", "4a", 0, 0.2018, 0], ["Ca", "4a", 0, 0.0165, 0.2797], ["Zn", "4a", 0, 0.4121, 0.1242], ["Sb", "4a", 0, 0.1572, 0.5261], ["Sb", "4a", 0, 0.4409, 0.5009]], "relaxed_in": "r²SCAN+rVV10", "starting_structure": "a guess, made by putting other elements into another crystal's structure, and relaxing or resizing it with learned potentials"}, "ground_state": {"method": "r²SCAN+rVV10", "program": "dft", "energy_above_hull_meV_per_atom": 0, "magnetic_order": "none"}, "notes_on_the_results": {"notes": ["The longitudinal e is largest in size along c, at −0.77 C/m². Of that, −0.27 comes from the electrons with the atoms held, and −0.50 from the atoms' shifts, to which the vibration at 52 cm⁻¹ (63% Ba, 17% Sb and 16% Zn, by kinetic energy) gives −0.29.", "A plate's most nearly longitudinal thickness vibration has a coupling k² of up to 5.4%, with the plate's normal along c. Along it, the static permittivity with the cell held is 19.1, and the stiffness against stretching is 62 GPa. A shear thickness vibration's k² is up to 7.0%, with the normal along (x, y, z) = (0.00, 0.54, 0.84). Its motion is along (x, y, z) = (0.00, 0.85, −0.52), with an e of 0.55 C/m² in size and a stiffness at zero field of 23.9 GPa. The static permittivity along that normal is 19.0.", "In a film that its substrate holds in the plane, the transverse coefficient e₃₁,f, which is the charge on its faces for a stretch in the plane, is up to 0.75 C/m² in size, with the film's normal along c. With that normal, e₃₁,f is +0.75 C/m² for a stretch along (x, y, z) = (0.00, 1.00, 0.00), against +0.57 for one across that. Of the +0.75, +0.18 comes from the electrons with the atoms held, and +0.57 from the atoms' shifts. The harvesting figure e₃₁,f²/ε is up to 3.2 GPa, with the normal along c, where the film's relative permittivity is 20.2.", "In size, the largest longitudinal d is 16.5 pC/N, along c. The largest voltage coefficient g of a plate with electrodes on its faces, which is d over the free crystal's permittivity, both along its normal, is 87.9 mV m/N, along c. The largest shear coefficient of any cut is 23.1 pC/N in size, with the field along (x, y, z) = (0.00, 0.52, 0.85), and the shear in a plane that contains the field. The hydrostatic coefficient, which is the polarisation that an equal pressure on all sides gives, is 3.7 pC/N in size. For a field along the polar axis, in whichever sense gives the larger result, the least of the three principal strain coefficients is −9.1 pC/N.", "The remaining notes are on the crystal's structure and ground state.", "In r²SCAN+rVV10, a gap as narrow as this crystal's is often half the real one, or less."]}, "run_times": {"this_property": ["r²SCAN+rVV10 finite-difference Γ-point phonons with their ground state (10 atoms, 120 k-points): 82 s on 16 vCPUs (AMD EPYC).", "r²SCAN DFPT permittivity and Born charges with their ground state (10 atoms, 120 k-points, further k-points of its own for the field's response): 79 s on 16 vCPUs (AMD EPYC).", "r²SCAN+rVV10 single point with Berry-phase polarisation, 7 runs (10 atoms, 600 k-points): 28 s to 1.8 min each on 16 vCPUs, summing to 7.0 min.", "Together these used 2.6 vCPU-hours."]}}